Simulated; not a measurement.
{"formula": "Na2Fe2OSe2", "space_group": "I4/mmm", "property": "phonon spectrum", "method": {"name": "harmonic phonons by finite displacements in r²SCAN", "program": "The DFT code for the forces and phonopy 4.13 for the interpolation, with our own scripts for the force constants and sums", "known_error": "In our tests of r²SCAN on magnetic insulators, mostly with a U, the highest optical frequency at Γ, without any longitudinal shift, was typically 1% from the measured one and at worst 35% (17 crystals), and the entropy, which lacks the spins' part, up to 22% too low (4)."}, "notes": ["The force constants are from frozen waves at 8 distinct wavevectors, on a superlattice that is at least 11 Å across.", "In its magnetic state the force constants repeat in a cell 2 times the primitive one, in which modes are counted.", "The LO–TO splitting is from Born charges and ε∞ found by perturbation theory with PBEsol+U, on the crystal as relaxed in PBEsol+U, with a U of 3.5 eV on Fe, so the longitudinal modes and the highest frequency are less sure than the rest.", "The modes are counted in a larger cell than the crystal's primitive one, and each wave holds several of the crystal's own. So Γ, the zone's boundary and a wave that doubles the cell are here the larger cell's, and no frequency counts as the crystal's value at one of those.", "The sums over the modes are given whether or not the crystal survives to each temperature, and leave out anharmonicity, thermal expansion and the spins' part.", "An instability between the calculated wavevectors could be missed, as could a weak one to a uniform strain.", "The Debye temperature is that of a Debye spectrum with the same mean frequency, and can lie far from the usual one, which rests on the sound waves.", "The dispersion's lines are in the reciprocal axes of the conventional cell, and run from Γ up to the wave that doubles the cell in which modes are counted, so each point also has the modes that are folded onto it. A point with * is interpolated, which is least sure for the lowest branches, and can make a real mode imaginary. At ζ = 0 the longitudinal modes have their shift for that direction. The moments make some equivalent directions unlike. Each line is only one of those, and its indices don't say which.", "Wavevectors q are in the reciprocal axes of the conventional cell.", "The remaining notes are on the crystal's structure and ground state.", "r²SCAN can choose the wrong magnetic order, or give one to a crystal that really has none.", "r²SCAN puts the magnetic metals Cr, Fe and Co too low in energy beside many of their compounds, so this crystal's energy above the hull may be too high."], "caution": "The crystal's structure or ground state is in some doubt; see the notes after the results.", "values": {"has_imaginary_modes": false, "highest_frequency_cm-1": 476, "dispersion_in_the_larger_cell_cm-1": {"(ζ, 0, 0)": {"ζ = 0": [0, 0, 0, 94, 99, 101, 101, 102, 105, 110, 112, 116, 117, 122, 124, 131, 131, 140, 156, 157, 159, 164, 169, 174, 174, 175, 175, 176, 179, 187, 190, 191, 197, 211, 214, 270, 307, 310, 388, 394, 415, 476], "ζ = 1/2*": [87, 89, 94, 94, 98, 98, 115, 115, 123, 125, 125, 128, 128, 133, 134, 137, 139, 139, 143, 144, 152, 154, 154, 157, 164, 169, 171, 174, 180, 181, 199, 201, 211, 211, 238, 238, 277, 277, 380, 431, 435, 459], "ζ = 1": [36, 36, 72, 86, 86, 94, 99, 101, 105, 110, 114, 117, 122, 122, 123, 131, 131, 137, 141, 156, 159, 167, 167, 174, 174, 176, 176, 176, 178, 179, 187, 190, 207, 214, 219, 270, 307, 321, 388, 388, 415, 415]}, "(ζ, ζ, 0)": {"ζ = 0": [0, 0, 0, 94, 99, 101, 101, 102, 105, 110, 111, 117, 117, 122, 124, 131, 131, 140, 157, 157, 158, 164, 169, 174, 174, 175, 175, 176, 179, 187, 190, 191, 197, 210, 214, 270, 307, 310, 388, 393, 415, 476], "ζ = 1/4*": [64, 67, 76, 83, 89, 93, 107, 116, 118, 119, 121, 122, 122, 127, 135, 139, 141, 142, 144, 149, 152, 157, 158, 171, 171, 173, 177, 182, 183, 184, 191, 192, 198, 200, 238, 248, 282, 284, 387, 410, 415, 456], "ζ = 1/2": [36, 36, 72, 86, 86, 94, 99, 101, 105, 110, 114, 117, 122, 122, 123, 131, 131, 137, 141, 156, 159, 167, 167, 174, 174, 176, 176, 176, 178, 179, 187, 190, 207, 214, 219, 270, 307, 321, 388, 388, 415, 415]}, "(0, 0, ζ)": {"ζ = 0": [0, 0, 0, 93, 99, 101, 101, 102, 105, 110, 111, 113, 117, 117, 122, 131, 131, 140, 156, 158, 164, 169, 169, 174, 175, 175, 175, 176, 179, 187, 190, 191, 191, 214, 214, 270, 307, 322, 388, 388, 415, 415], "ζ = 1/2*": [24, 24, 47, 92, 93, 97, 97, 99, 105, 110, 116, 116, 119, 119, 127, 127, 131, 140, 152, 157, 157, 168, 168, 171, 176, 176, 177, 177, 179, 181, 189, 189, 202, 214, 216, 270, 307, 321, 388, 388, 415, 415], "ζ = 1": [36, 36, 72, 86, 86, 94, 99, 101, 105, 110, 114, 117, 122, 122, 123, 131, 131, 137, 141, 156, 159, 167, 167, 174, 174, 176, 176, 176, 178, 179, 187, 190, 207, 214, 219, 270, 307, 321, 388, 388, 415, 415]}}, "density_of_states": {"bin_width_cm-1": 25, "percent_of_modes": [0, 1, 3, 9, 18, 15, 18, 13, 6, 2, 2, 4, 1, 0, 0, 3, 4, 1, 2, 0]}, "mean_frequency_cm-1": 178, "mean_frequency_by_element_cm-1": {"Na": 167, "Fe": 152, "O": 353, "Se": 128}, "debye_temperature_of_the_mean_frequency_K": 342, "widest_gap_cm-1": 57, "branch_groups": [{"branches": 38, "range_cm-1": [0, 322], "kinetic_energy_percent": {"Na": 32, "Se": 31, "Fe": 31}}, {"branches": 4, "range_cm-1": [379, 476], "kinetic_energy_percent": {"O": 92}}], "zero_point_energy_meV_per_atom": 33.2, "vibrational_free_energy_meV_per_atom": {"50 K": 33, "100 K": 29, "200 K": 11, "298 K": -18, "600 K": -148, "1000 K": -381}, "vibrational_entropy_J_per_K_mol_atoms": {"50 K": 2.8, "100 K": 10.6, "200 K": 23.6, "298 K": 32.6, "600 K": 49.3, "1000 K": 61.9}, "isochoric_heat_capacity_J_per_K_mol_atoms": {"50 K": 6.8, "100 K": 15.5, "200 K": 21.4, "298 K": 23.2, "600 K": 24.5, "1000 K": 24.8}, "isochoric_specific_heat_at_298_K_J_per_g_K": 0.489, "mean_on_site_force_constant_N_per_m": {"Na": 39, "Fe": 92, "O": 126, "Se": 85}, "rms_displacement_along_one_axis_at_298_K_Å": {"Na": 0.124, "Fe": 0.103, "O": 0.093, "Se": 0.093}, "rms_displacement_along_one_axis_at_0_K_Å": {"Na": 0.069, "Fe": 0.049, "O": 0.059, "Se": 0.043}, "rms_displacement_by_axis_at_298_K_Å": {"Na": {"c": 0.118, "perpendicular to c": 0.127}, "Fe": {"c": 0.115, "perpendicular to c": 0.096}, "O": {"c": 0.109, "perpendicular to c": 0.085}, "Se": {"c": 0.094, "perpendicular to c": 0.093}}}, "measured": ["Measured: Debye temperature 277 K (polycrystal, calorimetric, T^3 term of low-temperature heat capacity)."], "structure": {"cell": {"a": 4.082, "c": 14.649}, "sites": [["Na", "4e", 0, 0, 0.1717], ["Fe", "4c", 0, 0.5, 0], ["O", "2a", 0, 0, 0], ["Se", "4e", 0, 0, 0.376]], "relaxed_in": "r²SCAN", "starting_structure": "a calculated one from the Open Quantum Materials Database"}, "ground_state": {"method": "r²SCAN", "program": "dft", "energy_above_hull_meV_per_atom": 59, "magnetic_order": "antiferromagnetic"}, "notes_on_the_results": {"notes": ["At Γ the optical modes are at 93, 99, 101, 101, 101, 105, 110, 111, 113, 117, 117, 122, 131, 131, 140, 156, 157, 158, 164, 169, 169, 174, 175, 175 (×2), 176, 179, 187, 190, 191, 197, 214, 270, 307, 310, 388, 388, 415 and 415 cm⁻¹. That is without the field of a longitudinal wave, with which the highest is 476 cm⁻¹.", "On the zone's boundary, where a wave doubles the cell, the lowest mode at each point is 36 cm⁻¹ at q = (0, 0, 1), 63 cm⁻¹ at q = (1/4, 1/4, 0), 69 cm⁻¹ at q = (1/4, 1/4, 1/2), 76 cm⁻¹ at q = (1/4, 1/4, 1) and 88 cm⁻¹ at q = (1/2, 0, 1/2). The softest has 44% of its kinetic energy on Fe and 43% on Se, and moves the atoms mostly perpendicular to c. Fe moves furthest.", "The forces are those of its calculated antiferromagnetic order at 0 K.", "The remaining notes are on the crystal's structure and ground state.", "Without a U, the gap in r²SCAN of a compound with moments on an open d shell can be several times too narrow."]}, "run_times": {"this_property": ["r²SCAN single point, 121 runs (spin-polarised): from 41 s (28 atoms, 120 k-points) to 11 min (56 atoms, 60 k-points) on 16 vCPUs, summing to 7.0 h.", "PBEsol+U single point, 2 runs (28 atoms, 18 k-points, spin-polarised): 25 to 28 s each on 4 vCPUs (Intel Xeon).", "PBEsol+U single point (28 atoms, 100 k-points, spin-polarised): 26 s on 16 vCPUs (Intel Xeon).", "PBEsol+U search for the lowest filling of the orbitals (28 atoms, 9 k-points, spin-polarised, light settings): 1.9 min on 4 vCPUs (Intel Xeon).", "PBEsol+U relaxation (28 atoms, 18 k-points, spin-polarised, 5 steps): 21 s on 16 vCPUs (Intel Xeon).", "PBEsol+U single point with band energies, 5 runs (28 atoms, 100 k-points, spin-polarised): from 25 s (bands at 21 k-points) to 43 s (bands at 8 k-points) on 16 vCPUs, summing to 3.1 min.", "PBEsol+U DFPT permittivity and Born charges with their ground state (28 atoms, 36 k-points, further k-points of its own for the field's response, spin-polarised): 2.7 min on 16 vCPUs (AMD EPYC).", "phonopy, phonon spectrum and thermal properties from given force constants (14 atoms): 8 s on 4 vCPUs (Intel Xeon).", "phonopy, phonon density of states from given force constants (14 atoms): 4 s on 4 vCPUs (Intel Xeon).", "phonopy, phonon dispersion from given force constants (14 atoms): 2 s on 4 vCPUs (Intel Xeon).", "Together these used 114 vCPU-hours."]}}